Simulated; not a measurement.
{"formula": "Y6Ir2O", "space_group": "P2_1/c", "property": "electric field gradients and quadrupole couplings", "method": {"name": "r²SCAN", "program": "dft", "known_error": "These runs use the DFT code's usual PAW data, as the ground state did."}, "notes": ["The gradients are for atoms at rest. Vzz is the tensor's principal value of largest size. A coupling is the size of eQVzz/h, for the isotope's tabulated quadrupole moment Q (Stone, IAEA, INDC(NDS)-0833, 2021). A site's number counts its element's sites in the structure's order.", "Spin–orbit coupling is left out, which can move the gradients at and beside Ir. In our tests it moved some heavy elements' by next to nothing, and Bi's in Bi₂Se₃ by over half.", "The gradients are those of the magnetic state, whose order, uneven filling of the orbitals or slight distortion can give a site a gradient or an asymmetry that the structure's symmetry forbids. Where it makes a site's atoms differ, the largest is given. An NQR line leaves out the hyperfine field of that order, which would split it."], "caution": "Some of these results are doubtful; see the notes after them.", "values": {"sites": {"Y1": {"Vzz_1e21_V_per_m2": -5.17, "asymmetry": 0.76}, "Y2": {"Vzz_1e21_V_per_m2": 6.48, "asymmetry": 0.86}, "Y3": {"Vzz_1e21_V_per_m2": -4.95, "asymmetry": 0.93}, "Ir": {"Vzz_1e21_V_per_m2": 24.0, "asymmetry": 0.27, "Vzz_axis": "at 12° to its shortest bond (to Y)", "isotope": "191Ir", "quadrupole_coupling_size_MHz": 474, "highest_NQR_line_MHz": 240}, "O": {"Vzz_1e21_V_per_m2": 1.19, "asymmetry": 0.92, "isotope": "17O", "quadrupole_coupling_size_MHz": 0.734, "highest_NQR_line_MHz": 0.197}}}, "structure": {"cell": {"a": 6.406, "b": 7.088, "c": 11.202, "beta": 123.46}, "sites": [["Y", "4e", 0.1252, 0.0385, 0.2447], ["Y", "4e", 0.2386, 0.6832, 0.0627], ["Y", "4e", 0.372, 0.172, 0.0596], ["Ir", "4e", 0.2936, 0.104, 0.7548], ["O", "2a", 0, 0, 0]], "relaxed_in": "r²SCAN", "starting_structure": "a calculated one from the Alexandria database"}, "ground_state": {"method": "r²SCAN", "program": "dft", "energy_above_hull_meV_per_atom": 28, "magnetic_order": "ferromagnetic", "kind_of_order_is_decided_in_this_method": false}, "notes_on_the_results": {"notes": ["By Löwdin's projections in the DFT code, Ir's d orbitals hold 8.13 electrons, and dxy + dx²−y² − (dxz + dyz)/2 − dz² is −0.01, with z along the axis of Vzz. These counts move charge from anions to cations, so they compare only between sites with like neighbours, and to about 0.03 electron. A positive imbalance makes Vzz more positive, but uneven p orbitals, which aren't counted, often outweigh it.", "The gradient at Ir is less sure than the known error says.", "At Y1, Y2, Y3 and O, a coarser mesh of k-points may change the gradient by up to a quarter, or by 0.04 × 10²¹ V/m² where it is small.", "Where the asymmetry is near 1, Vzz's sign and axis say little.", "The remaining notes are on the crystal's structure and ground state.", "The magnetic order is undecided, since a rougher run with opposed spins, which are slight within the atomic spheres, ended near or below parallel spins and wasn't followed up. DFT often gives a metal weak moments that the real one lacks, so this one's may not be real."]}, "run_times": {"this_property": ["r²SCAN single point with electric field gradients (18 atoms, 448 k-points, spin-polarised): 3.1 min on 16 vCPUs (Intel Xeon).", "r²SCAN single point with electric field gradients on a coarser k-mesh as a check (18 atoms, 240 k-points, spin-polarised): 2.8 min on 16 vCPUs (Intel Xeon).", "r²SCAN single point (18 atoms, 240 k-points, spin-polarised): 2.1 min on 16 vCPUs (AMD EPYC).", "Together these used 2.1 vCPU-hours."]}}